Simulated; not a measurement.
{"formula": "LuNiOsSi2", "space_group": "I-4m2", "property": "plasma frequency and Fermi velocity", "method": {"name": "r²SCAN", "program": "The DFT code and BoltzTraP2 26.3.1", "known_error": "In our tests on 28 metals, its plasma frequencies missed the measured ones by 13% in the median and were mostly too high, most of all in the magnets Fe and FeSn, at 1.7 and 2.6 times the measured."}, "notes": ["BoltzTraP2 interpolated the bands from 264 irreducible k-points. The sums over the Fermi surface are at 300 K, without spin–orbit coupling. The plasma frequency is Drude's, unscreened. All electrons are taken to have one mean free path λ, which isn't calculated. Correlations that make electrons heavier are left out."], "values": {"plasma_frequency_eV": 4.36, "rms_fermi_velocity_1e5_m_per_s": 5.51, "resistivity_times_mean_free_path_1e-16_ohm_m2": 15.6, "lowest_plasma_frequency_eV": 3.89, "highest_plasma_frequency_eV": 5.18, "resistivity_times_mean_free_path_along_best_axis_1e-16_ohm_m2": 12.1, "resistivity_times_mean_free_path_along_worst_axis_1e-16_ohm_m2": 18.1}, "structure": {"cell": {"a": 3.921, "c": 9.905}, "sites": [["Lu", "2a", 0, 0, 0], ["Ni", "2c", 0, 0.5, 0.25], ["Os", "2d", 0, 0.5, 0.75], ["Si", "4e", 0, 0, 0.3787]], "relaxed_in": "r²SCAN", "starting_structure": "a calculated one, made by putting other elements into a structure from the Materials Project or the Crystallography Open Database and relaxing it with the learned potential PET-OMat"}, "ground_state": {"method": "r²SCAN", "program": "dft", "energy_above_hull_meV_per_atom": 2, "magnetic_order": "none"}, "notes_on_the_results": {"notes": ["The plasma frequency is 3.89 eV in the ab plane and 5.18 along c, with a root mean square of 4.36. On their own k-mesh, these sums have 0.37 states per eV and atom at the Fermi level.", "The resistivity times λ is 18.1 × 10⁻¹⁶ Ω m² in the ab plane and 12.1 along c, with a harmonic mean of 15.6."]}, "run_times": {"this_property": ["r²SCAN single point with band energies, 3 runs (5 atoms, 576 k-points): from 15 s (bands at 100 k-points) to 31 s (bands at 320 k-points) on 4 vCPUs (Intel Xeon), summing to 61 s.", "BoltzTraP2, band interpolation and Boltzmann transport, 2 runs (5 atoms, 3 bands): 6 s (264 irreducible k-points) and 7 s (100 irreducible k-points) on 4 vCPUs (Intel Xeon).", "Together these used 4.9 vCPU-minutes."]}}